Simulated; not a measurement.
{"formula": "Sr3BN3", "space_group": "P4/mmm", "property": "point defect", "of": {"defect": "interstitial Sr"}, "method": {"name": "r²SCAN supercell at one k-point, searched from several starting structures in PBEsol, corrected for its size, and set against HSE06's band edges", "program": "VASP 6.6.1, with our DFT code for the band edges and the permittivity, and pydefect 0.10.1 for the correction"}, "notes": ["Charges from +2 to 0 were calculated, in a supercell of 56 atoms whose images lie 10.8 Å apart. There, at one mean-value k-point, away from Γ, VASP relaxed seven defect structures with PBEsol, and then, with r²SCAN, the best at each charge that the defect held. A relaxation stops, often at its first step in the second functional, once it is predicted to gain under 4 meV more in the first or 8 meV in the second, and that gain is counted. One that runs out of steps may have up to 50 meV left. The size correction (after Kumagai and Oba) uses a static permittivity of 17 to 21 by axis.", "N₂ is taken as no richer than at 1000 K and 1 bar, and all else is at 0 K.", "Only its likeliest places were calculated, so a lower one may have been missed. Only the nearest neighbours are listed, so longer bonds may be left out."], "caution": "Some of these results are doubtful; see the notes after them.", "values": {"host_band_gap_eV": 1.33, "stable_charges": [2, 1, 0], "further_charges_may_be_stable": true, "transition_levels": [{"charges": "+2/+1", "above_valence_band_eV": 1.28, "below_conduction_band_eV": 0.05, "kind": "shallow donor"}, {"charges": "+1/0", "above_valence_band_eV": 1.31, "below_conduction_band_eV": 0.01, "kind": "shallow donor"}], "formation_energy_with_fermi_level_at_valence_band_top_eV": {"+2": 2.5, "+1": 3.78, "0": 5.09}, "formation_energy_with_fermi_level_in_mid_gap_eV": 3.83, "growth_for_these_energies": {"favours_the_defect": "most", "chemical_potentials_from_elements_at_0_K_eV": {"Sr": -0.16}, "in_equilibrium_with": ["solid Sr₂N from the Materials Project", "solid Sr₃B₂N₄ from OQMD"]}, "opposite_growth": {"chemical_potentials_from_elements_at_0_K_eV": {"Sr": -0.63}, "in_equilibrium_with": ["N₂ gas at 1000 K and 1 bar", "solid Sr₃B₂N₄ from OQMD"], "adds_to_formation_energy_eV": 0.47}}, "structure": {"cell": {"a": 3.825, "c": 8.395}, "sites": [["Sr", "1a", 0, 0, 0], ["Sr", "2h", 0.5, 0.5, 0.2858], ["B", "1b", 0, 0, 0.5], ["N", "1c", 0.5, 0.5, 0], ["N", "2g", 0, 0, 0.3392]], "relaxed_in": "r²SCAN", "starting_structure": "a calculated one from the Open Quantum Materials Database"}, "ground_state": {"method": "r²SCAN", "program": "our DFT code", "energy_above_hull_meV_per_atom": 0, "magnetic_order": "none"}, "notes_on_the_results": {"notes": ["Aligned by the mean electrostatic potential, HSE06's valence-band top lies 0.42 eV below r²SCAN's, and its conduction-band bottom 0.02 eV above r²SCAN's, whose gap is 0.89 eV with the supercell's settings. Unless it is said below, a deep level stays put while those edges move, so its depth changes by that edge's shift.", "The level (+2/+1) is shallow: no deeper state of its electron was found by a search that began in PBEsol, and a hydrogen-like model with a calculated band mass of 0.33 free-electron masses binds it by roughly 0.049 eV. The level (+1/0) is shallow: no deeper state of its electron was found by a search that began in PBEsol, and a hydrogen-like model with a calculated band mass of 0.33 free-electron masses binds it by roughly 0.012 eV.", "At a charge of +2, it has 4 N at 2.34 to 2.46 Å and 4 Sr at 2.77 to 2.85 Å.", "At a charge of 0 it or the atoms near it can rearrange, but the best such structure that was found misses being stable by 0.23 eV where it comes nearest: it has 4 N at 2.44 to 2.53 Å and 4 Sr at 2.74 to 2.94 Å.", "From its element at 0 K, whatever else that would form, it costs 0.16 eV less.", "No run was made at a negative charge, since the search stops where PBEsol shows no level of the defect's own for more electrons, so such a state isn't ruled out.", "The remaining notes are on the crystal's structure and ground state.", "At its size, the gap in r²SCAN is typically 20 to 40% too narrow, by our tests, and can be under half the real one."], "on_the_method": {"known_error": "This sort of defect wasn't checked systematically, but donors' levels deeper than 0.1 eV were 0.4 eV from measured ones on average, and anion vacancies' 0.6 eV; formation energies were 0.5 eV off for Schottky and Frenkel pairs, nearly all in halides, and a like calculation of neutral oxygen vacancies was 0.8 eV off."}}, "run_times": {"this_property": ["Our DFT code, r²SCAN single point (7 atoms, 72 k-points): 6 s on 4 vCPUs (Intel Xeon).", "Our DFT code, HSE06 single point (7 atoms, 128 k-points): 18 s on 16 vCPUs (Intel Xeon).", "Our DFT code, r²SCAN single point with band energies (7 atoms, 144 k-points, bands at 4 k-points): 8 s on 4 vCPUs (Intel Xeon).", "Our DFT code, r²SCAN DFPT Γ-point phonons, permittivity and Born charges with their ground state (7 atoms, 192 k-points, 605-point k-mesh for the density and further k-points of its own for the field's response): 23 s on 16 vCPUs (AMD EPYC).", "pydefect, finite-size charge corrections, 7 runs: 2 s each on 4 vCPUs, summing to 14 s.", "Its runs, timed or not, include those on the perfect crystal, and any on an element, but not those behind its hull of competing phases."]}}